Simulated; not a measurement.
{"formula": "CoThF6", "space_group": "R-3", "property": "effective masses", "method": {"name": "r²SCAN+U without spin–orbit coupling or phonons, as the bare bands' conductivity masses, averaged over each edge's carriers at 300 K", "program": "The DFT code and BoltzTraP2 26.3.1"}, "notes": ["A carrier's mass is the harmonic mean over directions.", "The distance to the next band is the least at one k-point, among the states within 0.1 eV of the edge.", "A density-of-states mass is that of one band with both spins which would hold as many carriers.", "The moments are held in their order, which a real crystal may have lost at 300 K. Another order, even of nearly the same energy, can halve or double a heavy mass.", "Values are capped at 50 mₑ. A heavier mass is only rough, and the interpolation's noise can make it far too light.", "These masses can depend strongly on the U, and with the same U two codes differed by a quarter in one of our tests. Real carriers in such a crystal may hop as small polarons, which are left out.", "In reality an actinide's 5f bands are much changed by spin–orbit coupling and by correlation, which are left out, so the figures for any edge that is made of them are only a rough guide.", "Coordinates of k are in the reciprocal axes of the conventional cell.", "The remaining notes are on the crystal's structure and ground state.", "In our tests on five chlorides and bromides, the gap in r²SCAN with a U was up to 1.5 eV too narrow. We have tested no fluoride, whose gap may be several eV too narrow.", "r²SCAN+U can choose the wrong magnetic order, or give one to a crystal that really has none."], "caution": "Some of these results are doubtful; see the notes after them.", "structure": {"cell": {"a": 5.458, "c": 14.896}, "sites": [["Co", "3a", 0, 0, 0], ["Th", "3b", 0, 0, 0.5], ["F", "18f", 0.0204, 0.3127, 0.0796]], "relaxed_in": "r²SCAN+U (U = 2.3 eV on Co)", "starting_structure": "a calculated one from the Alexandria database"}, "values": {"electron_mass_mₑ": "over 50", "electron_masses_by_direction_mₑ": {"in the ab plane": "over 50", "along c": "over 50"}, "electron_density_of_states_mass_mₑ": 41, "effective_density_of_conduction_states_at_300_K_per_cm3": 6.7e+21, "conduction_bottom_at": "zone-boundary point k = (0.5, 0, 0.5)", "distance_to_the_next_conduction_band_of_its_spin_eV": 0.94, "distance_to_the_conduction_bottom_of_the_other_spin_eV": 0.96, "hole_mass_mₑ": 34, "hole_masses_by_direction_mₑ": {"in the ab plane": 47, "along c": 22}, "hole_density_of_states_mass_mₑ": 22, "effective_density_of_valence_states_at_300_K_per_cm3": 2.5e+21, "valence_top_at": "zone-boundary point k = (0, 0, 1.5)", "distance_to_the_next_valence_band_of_its_spin_eV": 0.0, "distance_to_the_valence_top_of_the_other_spin_eV": 0.89}, "ground_state": {"method": "r²SCAN+U", "program": "dft", "energy_above_hull_meV_per_atom": 98, "magnetic_order": "ferromagnetic", "kind_of_order_is_decided_in_this_method": false}, "notes_on_the_results": {"notes": ["Electrons, whose edge lies at the zone-boundary point k = (0.5, 0, 0.5): 3700 mₑ in the ab plane and 1300 along c, with a harmonic mean of 2300. Their density-of-states mass, that of one band with both spins which would hold as many carriers as all their valleys do, is 41.5 mₑ. At the edge's own wavevector, the next band of its spin lies 0.94 eV higher. Among the states within 0.1 eV of the edge, that vertical distance is no smaller. The other spin's edge lies about 0.96 eV higher.", "Two bands of one spin meet at the valence top, to within 5 meV.", "HSE06 puts the conduction bottom at Γ, so the electrons' masses may differ from these.", "The remaining notes are on the crystal's structure and ground state.", "The crystal's relaxation began in space group P-1 with 8 atoms in the primitive cell, and ended within 0.03 Å of the higher symmetry of space group R-3.", "The magnetic order is undecided, since the lowest states are too close to rank with confidence."], "on_the_method": {"known_error": "We have no test on magnets or on bands as narrow as its electrons' and holes', whose masses depend strongly on the functional and the U, and whose real carriers often hop as small polarons."}}, "run_times": {"this_property": ["r²SCAN+U single point with band energies, 4 runs (8 atoms, 400 k-points, spin-polarised): from 9 s (bands at 74 k-points) to 32 s (bands at 320 k-points) on 16 vCPUs, summing to 80 s.", "BoltzTraP2, band interpolation and Boltzmann transport (8 atoms, 3 bands, 121 irreducible k-points): 4 s on 4 vCPUs (AMD EPYC).", "Together these used 22 vCPU-minutes."]}}